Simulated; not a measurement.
{"material": "amorphous Sn₅₄Ge₃₀Ga₁₆ oxide", "family": "amorphous oxide semiconductors", "design": {"base": "Sn", "second": "Ge", "second_percent": 30, "third": "Ga", "third_percent": 16, "fourth": null, "fourth_percent": 0}, "nominal_atomic_percent": {"Ga": 5.48, "Ge": 10.27, "O": 65.75, "Sn": 18.49}, "method": "One cell of this glass, which learned potentials quenched from the melt and DFT then relaxed. One cell's values scatter about the glass's. Springs kept the hot anions from pairing. So fast a quench leaves more disorder than a real glass has, and the composition may really crystallise or unmix. VASP then calculated the cells in r²SCAN+rVV10 at one k-point, without spin. A cell counts as relaxed if no force is over 0.15 eV/Å. A learned potential proposes how the ions follow a strain or a field, and directions in which it slides are pinned. That can leave one cell's modulus a fifth too high. The moduli are Voigt's averages, an upper bound. Neighbours are counted within 1.32 times the cation's usual distance to its three nearest anions, and their means are over the cations. The mean bond length averages each kind of bond's median. The formation energy is from the elements' crystals and molecules, whose runs had their own cutoff and k-meshes, with no correction. The electrons' responses are plain r²SCAN's. The spectrum is of independent electrons on a finer mesh, with the empty bands raised by HSE06's shift. Tauc's line is fitted where α is 30,000 to 200,000 per cm, and no gap is given where it ends well below the cells' lowest transitions. The index is at 633 nm, from ε∞ in a finite field, with that spectrum's dispersion.", "check_against_measurements": {"summary": "Against measurements on dense films and bulk glasses of oxides and oxynitrides, this method's mean error, and its root-mean-square error in a change, were: density 1% low and 5% (45 cases); Young's modulus 18% low and 21% (29 cases); index 1% high and 3% (34 cases); dielectric constant κ 3% low and 37% (76 cases); Tauc gap 13% low and 23% (31 cases, and 1 with no value). Over amorphous materials of all sorts, they were 1% high and 2% for 50 bond lengths, and 1% high and 13% for 53 coordination numbers. No formation energy or thermal conductivity was compared.", "properties": {"density": {"bar": "met", "least_change_taken_as_resolved": "12%"}, "Young's modulus": {"bar": "missed, with an error in a change of 21% (23% among films), against a bar of 11% and 64% for predicting no change", "least_change_taken_as_resolved": "26%"}, "refractive index": {"bar": "missed, with an error in a change of 4.1% among films, against a bar of 3.5% and 19% for predicting no change", "least_change_taken_as_resolved": "7%"}, "dielectric constant κ": {"bar": "missed, with an error in a change of 37% (45% among films), against a bar of 15% and 90% for predicting no change", "least_change_taken_as_resolved": "57%"}, "mean bond length": {"bar": "missed, with an error in a change of 2.7% among films, against a bar of 2% and 22% for predicting no change", "least_change_taken_as_resolved": "4%"}, "mean coordination number": {"bar": "missed, with an error in a change of 13% (15% among films), against a bar of 10% and 69% for predicting no change", "least_change_taken_as_resolved": "17%"}}}, "atoms_in_the_cell": {"Ga": 6, "Ge": 10, "O": 67, "Sn": 19}, "density_g_per_cm3": 5.565, "youngs_modulus_gpa": 91.027, "mean_coordination": 5.057, "mean_bond_length_angstrom": 1.973, "formation_energy_ev_per_atom": -1.736, "bulk_modulus_gpa": 71.827, "shear_modulus_gpa": 35.315, "failures": [], "structure_from_the_learned_potential": {"cubic_cell_side_angstrom": 11.076, "positions_angstrom": {"Ga": [[2.785, 5.956, 3.618], [3.203, 8.875, 8.908], [7.548, 1.214, 8.729], [1.699, 9.566, 6.462], [5.568, 3.179, 10.268], [4.054, 4.04, 8.048]], "Ge": [[8.961, 0.703, 6.02], [5.542, 4.304, 4.308], [7.585, 5.292, 0.101], [7.068, 7.671, 1.741], [2.222, 6.395, 6.751], [0.291, 0.677, 2.522], [5.062, 1.47, 6.505], [4.926, 9.676, 5.55], [3.118, 2.966, 2.51], [10.233, 5.851, 9.761]], "O": [[9.141, 4.756, 10.596], [6.188, 5.883, 4.07], [10.541, 1.908, 3.416], [3.33, 7.567, 2.842], [5.726, 10.333, 4.1], [0.66, 4.035, 5.494], [0.782, 5.226, 10.407], [4.783, 8.137, 9.282], [10.414, 7.025, 0.331], [5.593, 8.18, 6.164], [3.929, 4.362, 3.368], [7.968, 6.208, 1.578], [5.155, 10.282, 0.287], [8.515, 4.222, 5.833], [9.295, 6.719, 5.152], [6.973, 8.242, 3.384], [9.785, 10.688, 4.914], [9.758, 7.208, 8.767], [10.913, 2.599, 10.528], [6.533, 3.969, 0.481], [6.425, 3.135, 3.381], [8.107, 8.933, 5.602], [3.398, 9.983, 2.051], [7.593, 0.819, 4.864], [2.421, 8.024, 7.448], [7.045, 6.383, 9.966], [10.506, 9.64, 10.341], [10.799, 9.305, 7.052], [3.801, 2.214, 7.507], [5.113, 10.825, 6.874], [3.181, 6.188, 5.335], [9.498, 8.89, 3.161], [7.968, 9.029, 0.874], [10.081, 2.034, 6.406], [2.66, 1.369, 10.076], [7.587, 9.125, 8.932], [3.794, 3.702, 9.93], [4.278, 1.696, 1.872], [1.058, 10.748, 3.654], [2.924, 5.392, 7.963], [2.105, 2.118, 3.577], [0.906, 8.447, 1.831], [5.568, 7.39, 0.996], [6.17, 1.392, 10.044], [2.568, 10.347, 7.964], [7.097, 6.245, 7.117], [8.396, 2.868, 8.599], [6.621, 1.956, 7.155], [4.56, 1.695, 4.865], [10.058, 10.978, 1.503], [3.218, 9.629, 5.151], [1.504, 0.77, 6.195], [0.505, 6.531, 6.575], [5.417, 4.045, 6.052], [5.834, 4.147, 8.655], [1.022, 8.509, 4.967], [7.208, 0.299, 2.238], [2.79, 9.516, 10.608], [8.569, 0.055, 7.618], [1.277, 0.763, 1.015], [1.202, 5.657, 2.81], [8.572, 0.49, 10.29], [2.276, 3.694, 1.198], [10.263, 4.736, 8.183], [0.031, 0.743, 8.72], [1.371, 3.053, 8.369], [2.835, 6.838, 0.105]], "Sn": [[7.897, 10.08, 3.837], [5.838, 1.257, 3.413], [7.176, 4.036, 7.218], [3.308, 0.212, 0.511], [7.175, 7.129, 5.241], [2.144, 9.126, 3.39], [10.672, 0.585, 10.708], [0.67, 2.153, 5.009], [10.094, 8.858, 1.197], [1.158, 6.456, 1.026], [1.831, 3.403, 10.38], [3.887, 8.318, 0.867], [10.245, 5.173, 6.128], [2.063, 1.157, 8.097], [9.541, 9.204, 8.596], [6.457, 7.544, 8.527], [10.131, 8.594, 5.207], [10.387, 2.74, 8.46], [7.014, 10.88, 0.262]]}}, "structure_relaxed_by_dft": {"cubic_cell_side_angstrom": 11.009, "positions_angstrom": {"Ga": [[2.736, 5.925, 3.603], [3.171, 8.804, 8.865], [7.483, 1.196, 8.669], [1.687, 9.536, 6.413], [5.516, 3.125, 10.226], [4.095, 4.058, 7.933]], "Ge": [[8.899, 0.721, 5.951], [5.481, 4.276, 4.318], [7.588, 5.176, 0.182], [7.041, 7.529, 1.777], [2.183, 6.349, 6.72], [0.256, 0.68, 2.509], [5.046, 1.459, 6.45], [4.903, 9.608, 5.511], [3.097, 2.966, 2.46], [10.136, 5.867, 9.669]], "O": [[9.113, 4.689, 10.504], [6.139, 5.849, 4.096], [10.454, 1.934, 3.393], [3.306, 7.52, 2.819], [5.691, 10.267, 4.051], [0.68, 4.035, 5.41], [0.781, 5.237, 10.27], [4.735, 8.023, 9.302], [10.328, 6.972, 0.302], [5.54, 8.111, 6.144], [3.894, 4.344, 3.343], [7.968, 6.068, 1.68], [5.112, 10.137, 0.246], [8.419, 4.205, 5.745], [9.215, 6.673, 5.088], [6.944, 8.169, 3.398], [9.728, 10.63, 4.856], [9.611, 7.23, 8.68], [10.866, 2.606, 10.465], [6.521, 3.853, 0.521], [6.396, 3.133, 3.378], [8.066, 8.897, 5.61], [3.406, 9.945, 2.045], [7.538, 0.83, 4.791], [2.397, 7.979, 7.401], [7.083, 6.413, 10.089], [10.464, 9.586, 10.27], [10.748, 9.281, 6.999], [3.794, 2.207, 7.458], [5.129, 10.755, 6.835], [3.168, 6.121, 5.32], [9.454, 8.809, 3.137], [7.921, 8.901, 0.889], [10.012, 2.05, 6.361], [2.646, 1.387, 10.017], [7.499, 9.153, 9.036], [3.784, 3.709, 9.844], [4.265, 1.707, 1.806], [1.037, 10.689, 3.639], [2.866, 5.34, 7.943], [2.098, 2.1, 3.531], [0.909, 8.406, 1.787], [5.513, 7.238, 1.096], [6.094, 1.321, 9.96], [2.597, 10.299, 7.917], [7.098, 6.232, 7.163], [8.344, 2.846, 8.571], [6.611, 1.96, 7.083], [4.55, 1.711, 4.807], [9.963, 10.915, 1.496], [3.197, 9.602, 5.111], [1.497, 0.76, 6.154], [0.464, 6.506, 6.52], [5.348, 4.057, 6.087], [5.848, 4.164, 8.656], [1.029, 8.436, 4.914], [7.15, 0.253, 2.152], [2.722, 9.459, 10.552], [8.511, 0.033, 7.55], [1.261, 0.759, 1.009], [1.136, 5.634, 2.797], [8.538, 0.49, 10.215], [2.248, 3.734, 1.171], [10.136, 4.74, 8.087], [0.026, 0.738, 8.659], [1.353, 3.052, 8.272], [2.827, 6.79, 0.082]], "Sn": [[7.853, 10.007, 3.783], [5.827, 1.248, 3.347], [7.171, 4.026, 7.209], [3.281, 0.204, 0.494], [7.123, 7.094, 5.261], [2.143, 9.088, 3.355], [10.618, 0.596, 10.647], [0.677, 2.139, 4.966], [10.033, 8.795, 1.178], [1.153, 6.408, 0.998], [1.833, 3.437, 10.275], [3.902, 8.262, 0.832], [10.166, 5.132, 6.03], [2.064, 1.159, 8.048], [9.46, 9.242, 8.527], [6.461, 7.491, 8.613], [10.082, 8.531, 5.17], [10.324, 2.749, 8.418], [6.984, 10.684, 0.175]]}}, "run_times": ["melt and quench on the learned potential PET-MAD-S 1.6 (with VASP's single points, to correct its pressure), 6 runs (99 to 102 atoms): 3,199 to 4,504 s each on 16 vCPUs (AMD EPYC, Intel Xeon).", "r²SCAN+rVV10 relaxation in VASP, 6 runs (99 to 102 atoms): 562 to 4,327 s each on 16 vCPUs (AMD EPYC, Intel Xeon).", "r²SCAN response to a field in VASP, 4 runs (99 to 102 atoms): 1,614 to 3,247 s each on 16 vCPUs (AMD EPYC).", "r²SCAN+rVV10 force constants in VASP, 4 runs (99 to 102 atoms): 1,194 to 3,440 s each on 16 vCPUs (AMD EPYC).", "r²SCAN+rVV10 elastic constants in VASP, 5 runs (99 to 102 atoms): 2,312 to 3,900 s each on 16 vCPUs (AMD EPYC).", "HSE06 levels in VASP, 4 runs (99 to 102 atoms): 378 to 549 s each on 16 vCPUs (AMD EPYC).", "r²SCAN optical spectrum in VASP, 4 runs (99 to 102 atoms): 2,047 to 3,825 s each on 16 vCPUs (AMD EPYC).", "r²SCAN+rVV10 elastic constants in VASP, with no result: 4,092 s on 16 vCPUs (AMD EPYC).", "r²SCAN response to a field in VASP (again, by damped steps, as the Born charges had missed their sum rule) (100 atoms): 6,148 s on 16 vCPUs (AMD EPYC)."]}